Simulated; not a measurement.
{"formula": "SrRh6Si4", "space_group": "P-6m2", "property": "plasma frequency and Fermi velocity", "method": {"name": "r²SCAN", "program": "The DFT code and BoltzTraP2 26.3.1", "known_error": "In our tests on 28 metals, its plasma frequencies missed the measured ones by 13% in the median and were mostly too high, most of all in the magnets Fe and FeSn, at 1.7 and 2.6 times the measured."}, "notes": ["BoltzTraP2 interpolated the bands from 126 irreducible k-points. The sums over the Fermi surface are at 300 K, without spin–orbit coupling. The plasma frequency is Drude's, unscreened. All electrons are taken to have one mean free path λ, which isn't calculated. Correlations that make electrons heavier are left out."], "structure": {"cell": {"a": 7.023, "c": 3.787}, "sites": [["Sr", "1a", 0, 0, 0], ["Rh", "3j", 0.5333, 0.4667, 0], ["Rh", "3k", 0.201, 0.799, 0.5], ["Si", "1c", "1/3", "2/3", 0], ["Si", "3k", 0.7961, 0.2039, 0.5]], "relaxed_in": "r²SCAN", "starting_structure": "a calculated one from the Open Quantum Materials Database"}, "values": {"plasma_frequency_eV": 3.23, "rms_fermi_velocity_1e5_m_per_s": 4.37, "resistivity_times_mean_free_path_1e-16_ohm_m2": 22.0, "lowest_plasma_frequency_eV": 3.15, "highest_plasma_frequency_eV": 3.38, "resistivity_times_mean_free_path_along_best_axis_1e-16_ohm_m2": 20.8, "resistivity_times_mean_free_path_along_worst_axis_1e-16_ohm_m2": 22.7}, "ground_state": {"method": "r²SCAN", "program": "dft", "energy_above_hull_meV_per_atom": 0, "magnetic_order": "none"}, "notes_on_the_results": {"notes": ["The plasma frequency is 3.15 eV in the ab plane and 3.38 along c, with a root mean square of 3.23. On their own k-mesh, these sums have 0.31 states per eV and atom at the Fermi level.", "The resistivity times λ is 22.7 × 10⁻¹⁶ Ω m² in the ab plane and 20.8 along c, with a harmonic mean of 22.0."]}, "run_times": {"this_property": ["r²SCAN single point with band energies (11 atoms, 396 k-points, bands at 56 k-points): 22 s on 4 vCPUs (AMD EPYC).", "r²SCAN single point with band energies, 2 runs (11 atoms, 396 k-points): 11 s (bands at 126 k-points) and 22 s (bands at 320 k-points) on 16 vCPUs (AMD EPYC).", "BoltzTraP2, band interpolation and Boltzmann transport, 2 runs (11 atoms, 6 bands): 4 s (126 irreducible k-points) and 5 s (56 irreducible k-points) on 4 vCPUs (Intel Xeon).", "Together these used 11 vCPU-minutes."]}}